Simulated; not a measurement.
{"formula": "Cs2KPuCl6", "space_group": "P2_1/c", "property": "orbital make-up of the electronic states", "method": {"name": "r²SCAN+U (U = 1 eV on Pu), with Löwdin's projections of the states", "program": "dft", "known_error": "We haven't tested it with a U on an f shell, and without a U another choice of orbitals often changes a share by 10 to 60% of itself, and typically moves a centre by 0.1 eV, or by 0.3 for an early metal's d and 0.7 for a metal's p."}, "notes": ["The DFT code projects the states on free atoms' orbitals, made orthogonal by Löwdin's method, and our own script averages over energy, so counts and shares are approximate.", "A shell's centre is the mean energy of the middle 80% of its filled states, over all its element's atoms, and its marks are the means around their 10% and 90% points. Its count includes its share of the bonds, so a formally empty shell has one too.", "Energies are from the valence-band top, and states are counted down to −12 eV, or −17 for Cs 5p, K 3p, Pu 6d and Cl 3p. A shell may have gaps between its marks, so its centre is a mean and needn't be a level. Weight in a distant band can pull a mark far out, and the centre too.", "The U lowers the filled states of the shell that it acts on and raises the empty ones, so these figures depend on its size.", "In reality the 5f states of Pu are much changed by spin–orbit coupling and by correlation, which are left out, so their figures are only a rough guide.", "The shares of the highest filled and the lowest empty state are means over any states that are degenerate with them. Those within 0.3 eV can differ, since a flatter band nearby can outweigh that state.", "The rest of the states lies in shells that aren't named, such as most elements' outer s, or in no orbital, as between the atoms. Most metals' empty p shells aren't projected on, so their neighbours' counts and shares take in part of that weight.", "The empty d shell of Cs isn't projected on, so the other atoms' shares take in part of that weight.", "The d shell of Pu is wide enough to take in part of the neighbours' states, so its weight in the filled states can be too high.", "These states are calculated without spin–orbit coupling, which would split Cs 5p.", "The remaining notes are on the crystal's structure and ground state.", "With spin–orbit coupling a gap in r²SCAN+U is usually too narrow, so it needn't be nearer the real one than the gap without.", "r²SCAN+U can choose the wrong magnetic order, or give one to a crystal that really has none."], "caution": "The crystal's structure or ground state is in some doubt; see the notes after the results.", "values": {"filled_shells": {"Cs 5p": {"electrons_per_atom": 6.0, "centre_eV": -7.69, "lower_mark_eV": -7.7, "upper_mark_eV": -7.6}, "K 3p": {"electrons_per_atom": 6.0, "centre_eV": -12.76, "lower_mark_eV": -12.8, "upper_mark_eV": -12.7}, "Pu 6d": {"electrons_per_atom": 1.8, "centre_eV": null, "lower_mark_eV": null, "upper_mark_eV": -2.9}, "Pu 5f": {"electrons_per_atom": 5.2, "centre_eV": -0.54, "lower_mark_eV": -2.4, "upper_mark_eV": 0.0}, "Cl 3p": {"electrons_per_atom": 5.6, "centre_eV": -2.63, "lower_mark_eV": -3.4, "upper_mark_eV": -2.1}}, "shares_within_0.3_eV_of_the_valence_band_top_percent": {"Pu 5f": 93, "Cl 3p": 6, "the rest": 1}, "shares_within_0.3_eV_of_the_conduction_band_bottom_percent": {"Pu 5f": 92, "Cl 3p": 6, "the rest": 2}, "shares_of_the_highest_filled_state_percent": {"Pu 5f": 99}, "shares_of_the_lowest_empty_state_percent": {"Pu 5f": 93, "Cl 3p": 5, "the rest": 2}, "other_spins_edge_below_the_valence_band_top_eV": 1.99, "other_spins_edge_above_the_conduction_band_bottom_eV": 1.68, "top_and_bottom_have_opposite_spins": false}, "structure": {"cell": {"a": 7.838, "b": 8.123, "c": 13.797, "beta": 124.67}, "sites": [["Cs", "4e", 0.2655, 0.0536, 0.7504], ["K", "2a", 0, 0, 0], ["Pu", "2d", 0.5, 0, 0.5], ["Cl", "4e", 0.1931, 0.0177, 0.2636], ["Cl", "4e", 0.2557, 0.6901, 0.0368], ["Cl", "4e", 0.3502, 0.2226, 0.0381]], "relaxed_in": "r²SCAN+U (U = 1 eV on Pu)", "starting_structure": "a calculated one from the Alexandria database"}, "ground_state": {"method": "r²SCAN+U", "program": "dft", "energy_above_hull_meV_per_atom": 0, "magnetic_order": "ferromagnetic", "kind_of_order_is_decided_in_this_method": false}, "notes_on_the_results": {"notes": ["Part of Pu 6d lies far down, among the s bands, which pull its lower mark down to −14.9 eV, and can pull its centre too, which comes out at −5.78 eV, so neither is given as a value.", "The highest energy at which Cs 5p holds most of the states is −7.64 eV, and the next band begins 3.65 eV above that. The highest energy at which K 3p holds most of the states is −12.74 eV, and the next band begins 4.95 eV above that.", "The remaining notes are on the crystal's structure and ground state.", "The ground state's moments on plutonium are the spins alone, without the orbital moments that spin–orbit coupling brings. The real moments on plutonium, and their order, may be quite different, or they may vanish.", "The magnetic order is undecided, since the lowest states are too close to rank with confidence. The spins lie 7.8 Å or more apart and hardly couple, so they would be paramagnetic at all but the lowest temperatures.", "The electrons with a U may settle in several states, and this is the lowest that a search found in this cell."]}, "run_times": {"this_property": ["r²SCAN+U single point with density of states (20 atoms, 36 k-points, 245-point k-mesh for the density of states, spin-polarised): 96 s on 16 vCPUs (AMD EPYC)."]}}